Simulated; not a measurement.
{"formula": "CdPH", "space_group": "Ama2", "property": "spin–orbit splittings at the band edges", "method": {"name": "r²SCAN with spin–orbit coupling", "program": "dft", "known_error": "In our tests on 11 semiconductors with no atom heavier than tellurium, r²SCAN's split-off energies were typically 5% under the measured ones (in Carrier and Wei, arXiv:cond-mat/0403409), while its gaps are usually too narrow, and its spin splittings have had only one test against measurement (Sakano et al., arXiv:1205.3005)."}, "notes": ["The bands, and so the gap, were made self-consistent with spin–orbit coupling, with no atom moved.", "Coordinates of k are in the reciprocal axes of the conventional cell."], "caution": "Some of these results are doubtful; see the notes after them.", "values": {"r²SCAN_gap_without_the_coupling_eV": 0.36, "r²SCAN_gap_with_the_coupling_eV": 0.36, "valence_top_at": "Γ", "conduction_bottom_at": "zone-boundary point k = (0, 0, 1)", "valence_spin_splitting_meV": 0, "valence_spin_splitting_coefficient_α_eV_Å": 0.09, "conduction_spin_splitting_meV": 0, "conduction_spin_splitting_coefficient_α_eV_Å": "under 0.05"}, "structure": {"cell": {"a": 6.6, "b": 5.774, "c": 5.815}, "sites": [["Cd", "4a", 0, 0, 0], ["P", "4b", 0.25, 0.2201, 0.2909], ["H", "4b", 0.25, 0.0458, 0.4631]], "relaxed_in": "r²SCAN", "starting_structure": "a calculated one from the Alexandria database"}, "ground_state": {"method": "r²SCAN", "program": "dft", "energy_above_hull_meV_per_atom": 20, "magnetic_order": "none"}, "notes_on_the_results": {"notes": ["r²SCAN's gap with the coupling, 0.36 eV, is well under HSE06's with spin–orbit coupling, 0.79, which can make the spin splittings many times too large.", "Without the coupling, neither edge is a threefold level that lies clear of the other bands, so no split-off energy is given.", "Spins at the valence edge: the band's two branches lie within 1 meV of each other. Near Γ they part by 2αk, with a linear coefficient α of 0.09 eV Å along [1 0 0] and next to nothing across it. The spins keep mostly to one axis, along [0 1 0]. Their component along it makes up 93% of their squared length, with each direction of k weighted by its splitting squared. Rashba's pattern makes up 76% of the spins' squared length, with the same weights.", "Spins at the conduction edge: the band's two branches lie within 1 meV of each other. Near the zone-boundary point k = (0, 0, 1) they have no splitting that is linear in k, or one with a coefficient under 0.05 eV Å. The fit gives about 0.049, which is too small to be resolved here.", "The remaining notes are on the crystal's structure and ground state.", "In r²SCAN, a gap as narrow as this crystal's is often half the real one, or less."]}, "run_times": {"this_property": ["r²SCAN+SOC single point with band energies (6 atoms, 144 k-points, with a search for the band edges over many further k-points): 20 s on 16 vCPUs (Intel Xeon)."]}}